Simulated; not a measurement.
{"formula": "ZrRh", "space_group": "Pm-3m", "property": "optical response and colour of a metal", "method": {"name": "r²SCAN", "program": "dft", "known_error": "In our tests on 21 metals, its reflectance near 633 nm missed the measured one by 4 percentage points in the median, but by 19 to 28 in copper, TiN and AuAl₂, and in an earlier test by 38 in VN."}, "notes": ["The spectrum is that of independent particles, without local fields or spin–orbit coupling. The free electrons' damping isn't calculated, but taken as 0.1 eV. The transitions between bands are smeared by 0.1 eV, and their lifetimes, which would smooth peaks and dips, are left out.", "A reflectance is a flat surface's at normal incidence, and the colour is that of its mirror reflection in daylight. They and ε are means over polarisations. The film is free-standing and has that mean ε, and the sunlight is AM1.5G. The sphere is far smaller than the wavelength, and a value for a range is a mean over photon energy. The dip is the lowest clear local minimum from 390 to 750 nm, and its place is only rough.", "The lowest plasmon is taken as the first energy at which ε₁ rises through zero with an ε₂ under 2, or under 5 if that zero is sharp. The strongest peak of energy loss can lie far higher. Over 8 eV ε₁ often grazes zero, so the plasmon can be many eV wide, and another zero could have counted. Its energy hasn't been tested against measurement.", "The remaining notes are on the crystal's structure and ground state.", "A real form can lie above another if it is made at high pressure or temperature. DFT can also misrank two forms, as r²SCAN puts rutile above anatase, and hcp Co above bcc."], "caution": "The crystal's structure or ground state is in some doubt; see the notes after the results.", "values": {"unscreened_plasma_energy_of_free_electrons_eV": 6.95, "lowest_plasmon_eV": 11.36, "interband_onset_eV": null, "reflectance_percent": {"450 nm": 34, "550 nm": 37, "633 nm": 47, "650 nm": 49}, "permittivity_at_633_nm": {"ε1": -2.2, "ε2": 9.3}, "dip_in_reflectance": {"wavelength_nm": 480, "reflectance_percent": 32}, "interband_ε2": {"0.5 eV": 26, "0.75 eV": 24, "1 eV": 25, "1.25 eV": 15, "1.5 eV": 9.3, "2 eV": 8.8, "3 eV": 11, "5 eV": 12}, "plasmonic_quality_−ε1/ε2_at_633_nm": 0.24, "colour_CIELAB": {"L*": 68, "a*": 9, "b*": 6, "C*": 10}, "sunlight_absorbed_by_an_opaque_piece_percent": 39, "daylight_through_a_10_nm_film_percent": 45, "absorption_of_a_small_sphere_in_water_um2_per_um3": {"400 to 700 nm": 18, "700 to 1350 nm": 6.2}, "mean_interband_ε2_from_800_to_2500_nm": 20}, "structure": {"cell": {"a": 3.281}, "sites": [["Zr", "1a", 0, 0, 0], ["Rh", "1b", 0.5, 0.5, 0.5]], "relaxed_in": "r²SCAN", "starting_structure": "a calculated one from the Materials Project"}, "ground_state": {"method": "r²SCAN", "program": "dft", "energy_above_hull_meV_per_atom": 77, "magnetic_order": "none"}, "notes_on_the_results": {"notes": ["The mean ε₁ first rises through zero at 2.19 eV, but with an ε₂ of 8.6 that is too damped to count as a plasmon. The lowest zero that is sharp, or has little loss, is the plasmon at 11.36 eV.", "Up to 8 eV, the mean ε₂ of the transitions between bands has a local peak of 24 at 4.0 eV. It is already over 1 at 0.3 eV, the lowest energy that is looked at, so no onset is given. A clear window, in which it stays under 1 just above the plasmon, is looked for only where the plasmon lies under 5 eV.", "Between 0.5 and 5 eV, a small sphere of it in water absorbs with its most prominent peak at 2.19 eV, where its cross-section for each volume is 23 μm² per μm³ and ε is 0.02 + 8.5i. By 5 eV that cross-section has risen further, to 45. The sphere's plasmon needs ε₁ near −3.5 and a small ε₂.", "The remaining notes are on the crystal's structure and ground state.", "The crystal lies 77 meV per atom above another structure of this formula, one from the Materials Project in space group Pnma."]}, "run_times": {"this_property": ["r²SCAN single point with independent-particle optics (2 atoms, 13×13×13 k-mesh, 22 empty bands): 13 s on 4 vCPUs (AMD EPYC)."]}}